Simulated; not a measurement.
{"formula": "Na3ErV2O8", "space_group": "P2_1/c", "property": "electric field gradients and quadrupole couplings", "method": {"name": "r²SCAN", "program": "our DFT code", "known_error": "In our tests on 74 crystals, 83 quadrupole couplings of various elements lay typically 10% from the measured ones, and within 25% four times in five, though small ones can be far off."}, "notes": ["The gradients are for atoms at rest. Vzz is the tensor's principal value of largest size. A coupling is the size of eQVzz/h, for the isotope's tabulated quadrupole moment Q (Stone, IAEA, INDC(NDS)-0833, 2021). A site's number counts its element's sites in the structure's order.", "Any hyperfine field from the 4f moments of Er is left out.", "The remaining notes are on the crystal's structure and ground state.", "Er is calculated as trivalent, with its 4f electrons held in the core, so their moment and levels are left out. Its PAW file is pslibrary's, regenerated with an added f projector that was set by agreement with VASP.", "The gap in r²SCAN is usually too narrow, but the 4f levels that are left out, above all Pr's and Tb's, can really lie inside a wide gap, and make the real one narrower still."], "caution": "Some of these results are doubtful; see the notes after them.", "values": {"sites": {"Na1": {"Vzz_1e21_V_per_m2": 2.24, "asymmetry": 0.27, "Vzz_axis": "at 89° to its shortest bond (to O)", "isotope": "23Na", "quadrupole_coupling_size_MHz": 5.62, "highest_NQR_line_MHz": 2.85}, "Na2": {"Vzz_1e21_V_per_m2": 1.22, "asymmetry": 0.4, "Vzz_axis": "at 83° to its shortest bond (to O)", "isotope": "23Na", "quadrupole_coupling_size_MHz": 3.06, "highest_NQR_line_MHz": 1.57}, "Er": {"Vzz_1e21_V_per_m2": null}, "V": {"Vzz_1e21_V_per_m2": -1.07, "asymmetry": 0.47, "isotope": "51V", "quadrupole_coupling_size_MHz": 1.35, "highest_NQR_line_MHz": 0.283}, "O1": {"Vzz_1e21_V_per_m2": 1.93, "asymmetry": 0.71, "isotope": "17O", "quadrupole_coupling_size_MHz": 1.19, "highest_NQR_line_MHz": 0.331}, "O2": {"Vzz_1e21_V_per_m2": 2.1, "asymmetry": 0.92, "isotope": "17O", "quadrupole_coupling_size_MHz": 1.3, "highest_NQR_line_MHz": 0.349}, "O3": {"Vzz_1e21_V_per_m2": 0.98, "asymmetry": 0.71, "isotope": "17O", "quadrupole_coupling_size_MHz": 0.609, "highest_NQR_line_MHz": 0.169}, "O4": {"Vzz_1e21_V_per_m2": 2.02, "asymmetry": 0.75, "isotope": "17O", "quadrupole_coupling_size_MHz": 1.25, "highest_NQR_line_MHz": 0.345}}}, "structure": {"cell": {"a": 5.466, "b": 9.702, "c": 8.77, "beta": 125.48}, "sites": [["Na", "2a", 0, 0, 0], ["Na", "4e", 0.3013, 0.1416, 0.793], ["Er", "2d", 0.5, 0, 0.5], ["V", "4e", 0.2063, 0.6824, 0.2227], ["O", "4e", 0.1373, 0.1309, 0.4705], ["O", "4e", 0.1957, 0.6418, 0.758], ["O", "4e", 0.2658, 0.5986, 0.4064], ["O", "4e", 0.4897, 0.6379, 0.199]], "relaxed_in": "r²SCAN", "starting_structure": "a calculated one from the Materials Project"}, "ground_state": {"method": "r²SCAN", "program": "our DFT code", "energy_above_hull_meV_per_atom": 0, "magnetic_order_without_4f_moments": "none"}, "notes_on_the_results": {"notes": ["In 10²¹ V/m², Vzz comes out as +10.3 (asymmetry 0.42) at Er. That isn't given as a value, since the 4f electrons are frozen as a round shell, which leaves out their own gradient.", "Where the asymmetry is near 1, Vzz's sign and axis say little."]}, "run_times": {"this_property": ["Our DFT code, r²SCAN single point with electric field gradients (28 atoms, 108 k-points): 12 s on 16 vCPUs (AMD EPYC)."]}}